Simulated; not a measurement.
{"formula": "FeCo5", "space_group": "P-3m1", "property": "Bader charges", "method": {"name": "r²SCAN, with Bader's analysis of the density", "program": "our DFT code", "known_error": "In our tests on over 100 crystals, our DFT code's and VASP's mean charges of an element differed by 0.01 e in the median, and by about 0.3 e at most, in perchlorates, where our DFT code's match a calculation with all the electrons."}, "notes": ["Sites are numbered by element in the order of the structure's list, and are given only where an element's atoms differ by 0.05 e or more.", "A Bader charge is not an oxidation state: in a salt it's usually smaller, and in an alloy it also counts how the atoms share the space.", "Our own script averages the atoms' charges, and gives any maximum of the density on a bond between two like atoms of a non-metal or metalloid to those atoms.", "Electrons between the atoms, as in an electride, count as an atom's unless the density has a maximum there.", "The remaining notes are on the crystal's structure and ground state.", "r²SCAN puts the magnetic metals Cr, Fe and Co too low in energy beside many of their compounds, so one that has been made can seem unstable, most of all where that element is among its competing phases.", "r²SCAN can give a metal moments that are too large, or that the real one lacks, and can choose the wrong order."], "structure": {"cell": {"a": 3.972, "c": 4.878}, "sites": [["Fe", "1a", 0, 0, 0], ["Co", "1b", 0, 0, 0.5], ["Co", "2d", "1/3", "2/3", 0.1655], ["Co", "2d", "1/3", "2/3", 0.6614]], "relaxed_in": "r²SCAN", "starting_structure": "a calculated one from the Alexandria database"}, "values": {"mean_charges_e": {"Fe": 0.26, "Co": -0.05}, "charges_of_unlike_sites_e": {"Co1": -0.06, "Co2": -0.09, "Co3": -0.01}, "mean_basin_volumes_Å3": {"Fe": 10.7, "Co": 11.2}}, "ground_state": {"method": "r²SCAN", "program": "our DFT code", "energy_above_hull_meV_per_atom": 9, "magnetic_order": "ferromagnetic"}, "run_times": {"this_property": ["Our DFT code, r²SCAN single point with Bader charges (6 atoms, 1,470 k-points, spin-polarised): 2.1 min on 4 vCPUs (Intel Xeon)."]}}